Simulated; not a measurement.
{"formula": "PbMnVCl6", "space_group": "P-31c", "property": "refractive index and optical absorption", "method": {"name": "r²SCAN+U+rVV10 by independent particles, moved to HSE06's gap, without excitons, local fields, phonons or spin–orbit coupling", "program": "dft", "known_error": "We have no test on magnets, and in our tests on 54 other crystals with direct gaps over 1.2 eV, it missed the refractive index measured below the gap by 3% on average."}, "notes": ["In a magnet one shift for all transitions is crude, and those within an ion's own shell, which colour many such crystals, are missing. If p, d or f levels of Pb form a band edge, spin–orbit coupling mixes them, which can brighten a weak or forbidden transition, though not one that parity forbids.", "The onsets share the error of HSE06's gap. In our tests on 44 magnetic insulators of 3d metals, HSE06 missed the measured gap, mostly an edge of absorption, by 0.7 eV on average, and was usually too wide.", "The remaining notes are on the crystal's structure and ground state.", "In our tests on five chlorides and bromides, the gap in r²SCAN with a U was up to 1.5 eV too narrow.", "With spin–orbit coupling a gap in r²SCAN+U+rVV10 is usually too narrow, so it needn't be nearer the real one than the gap without.", "r²SCAN+U+rVV10 can choose the wrong magnetic order, or give one to a crystal that really has none."], "caution": "Some of these results are doubtful; see the notes after them.", "values": {"refractive_index_at_long_wavelengths": 1.94, "electronic_permittivity": 3.76, "refractive_index_at_589_nm": 2.0, "refractive_index_at_589_nm_by_polarisation": {"across c": 1.99, "along c": 2.0}, "birefringence_at_long_wavelengths": 0.001, "birefringence_at_589_nm": 0.005, "abbe_number": 22, "onset_of_direct_absorption_at_1_per_μm_eV": 3.54, "onset_above_band_gap_eV": 0.12, "onset_of_direct_absorption_at_10_per_μm_eV": 3.85, "direct_absorption_at_589_nm_per_μm": 0, "efficiency_of_an_ideal_solar_cell_0.5_μm_thick_by_direct_absorption_percent": 1.1}, "structure": {"cell": {"a": 6.498, "c": 12.306}, "sites": [["Pb", "2b", 0, 0, 0], ["Mn", "2c", "1/3", "2/3", 0.25], ["V", "2d", "2/3", "1/3", 0.25], ["Cl", "12i", 0.0047, 0.3672, 0.6345]], "relaxed_in": "r²SCAN+U+rVV10 (U = 1.7 eV on Mn and 1 eV on V)", "starting_structure": "a calculated one from the Alexandria database"}, "ground_state": {"method": "r²SCAN+U+rVV10", "program": "dft", "energy_above_hull_meV_per_atom": 26, "magnetic_order": "antiferromagnetic"}, "notes_on_the_results": {"notes": ["Every transition is moved up by 0.75 eV, which makes the least direct gap 3.43 eV, as in HSE06. That is also its band gap, to within 0.02 eV.", "The transition across r²SCAN+U+rVV10's least direct gap, at H, is forbidden or nearly so: its Kane energy 2|p|²/m is under 0.01 eV. The first transition at that point whose mean Kane energy is 1 eV or more lies 2.62 eV higher.", "The polarisations' onsets lie close together: their spread, from where one reaches 1 per μm to where all do, is 0.04 eV.", "Up to 10 eV, the mean ε₂, smoothed by 0.1 eV, has peaks of 1.0 at 4.0 eV and 5.8 at 7.0 eV.", "Spin–orbit coupling, which is left out, narrows the band gap by an estimated 0.77 eV, and may move the onsets by as much. The Abbe number would be lower, with the edge so near to blue light. A solar cell's efficiency could be far from this one."]}, "run_times": {"this_property": ["HSE06 single point with band energies (18 atoms, 32 k-points, bands at 3 k-points, spin-polarised): 98 s on 16 vCPUs (AMD EPYC).", "r²SCAN+U+rVV10 single point with independent-particle optics (18 atoms, 108 k-points, 186 bands, k·p interpolation between the k-points, spin-polarised): 1.7 min on 16 vCPUs (Intel Xeon).", "r²SCAN+U+rVV10 single point with independent-particle optics (18 atoms, 108 k-points, 1 k-point for the optics, 57 empty bands, spin-polarised): 59 s on 16 vCPUs (Intel Xeon).", "Together these used 69 vCPU-minutes."]}}